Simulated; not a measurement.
{"formula": "Mn3RuIr12", "space_group": "P4/mmm", "property": "electric field gradients and quadrupole couplings", "method": {"name": "r²SCAN", "program": "our DFT code", "known_error": "In our tests on 74 crystals, none a known magnet or with a U, 83 quadrupole couplings lay typically 10% from the measured ones, but small ones can be far off, and in four salts with nearly degenerate d orbitals Fe's Mössbauer splittings were mostly 1.6 to 3 times too large."}, "notes": ["The gradients are for atoms at rest. Vzz is the tensor's principal value of largest size. A coupling is the size of eQVzz/h, for the isotope's tabulated quadrupole moment Q (Stone, IAEA, INDC(NDS)-0833, 2021). A site's number counts its element's sites in the structure's order. The gradients are calculated with harder PAW data than usual, which can change the gradients at elements other than Ir by about a tenth.", "Spin–orbit coupling is left out, which can move the gradients at and beside Ir. In our tests it moved some heavy elements' by next to nothing, and Bi's in Bi₂Se₃ by over half.", "The gradients are those of the magnetic state, whose order, uneven filling of the orbitals or slight distortion can give a site a gradient or an asymmetry that the structure's symmetry forbids. Where it makes a site's atoms differ, the largest is given. An NQR line leaves out the hyperfine field of that order, which would split it.", "The remaining notes are on the crystal's structure and ground state.", "r²SCAN can give a metal moments that are too large, or that the real one lacks, and can choose the wrong order."], "caution": "Some of these results are doubtful; see the notes after them.", "values": {"sites": {"Mn1": {"Vzz_1e21_V_per_m2": -1.37, "asymmetry": 0.0, "isotope": "55Mn", "quadrupole_coupling_size_MHz": 10.9, "highest_NQR_line_MHz": 3.27}, "Mn2": {"Vzz_1e21_V_per_m2": -1.2, "asymmetry": 0.0, "isotope": "55Mn", "quadrupole_coupling_size_MHz": 9.59, "highest_NQR_line_MHz": 2.88}, "Ru": {"Vzz_1e21_V_per_m2": null}}}, "structure": {"cell": {"a": 3.817, "c": 15.336}, "sites": [["Mn", "1a", 0, 0, 0], ["Mn", "2g", 0, 0, 0.2487], ["Ru", "1b", 0, 0, 0.5], ["Ir", "1c", 0.5, 0.5, 0], ["Ir", "1d", 0.5, 0.5, 0.5], ["Ir", "2h", 0.5, 0.5, 0.2501], ["Ir", "4i", 0, 0.5, 0.125], ["Ir", "4i", 0, 0.5, 0.3763]], "relaxed_in": "r²SCAN", "starting_structure": "a calculated one from the Alexandria database"}, "ground_state": {"method": "r²SCAN", "program": "our DFT code", "energy_above_hull_meV_per_atom": 10, "magnetic_order": "antiferromagnetic"}, "notes_on_the_results": {"notes": ["In 10²¹ V/m², Vzz comes out as −0.33 (asymmetry 0.00) at Ru. That isn't given as a value, since it changes much with the k-points.", "At Ir2, a coarser mesh of k-points changes the gradient by 20%.", "At Ir3, a coarser mesh of k-points changes the gradient by 5%.", "At Ir5, a coarser mesh of k-points changes the gradient by 7%.", "By Löwdin's projections, Ir1's d orbitals hold 7.95 electrons, and dxy + dx²−y² − (dxz + dyz)/2 − dz² is +0.09, with z along the axis of Vzz; Ir3's d orbitals hold 7.93 electrons, and dxy + dx²−y² − (dxz + dyz)/2 − dz² is +0.10, with z along the axis of Vzz; Ir4's d orbitals hold 7.95 electrons, and dxy + dx²−y² − (dxz + dyz)/2 − dz² is +0.12, with z along the axis of Vzz. These counts move charge from anions to cations, so they compare only between sites with like neighbours, and to about 0.03 electron. A positive imbalance makes Vzz more positive, but uneven p orbitals, which aren't counted, often outweigh it.", "The gradient at Ir1, Ir2, Ir3, Ir4 and Ir5 is less sure than the known error says. In our repeats of gradients over 0.3 × 10²¹ V/m² that passed our other checks, our DFT code's and VASP's sizes differed by over a quarter at 17 of 48 sites of Ni and 12 of 44 of Ir, against 4% of all others.", "At Mn1 and Mn2, a coarser mesh of k-points may change the gradient by up to a quarter, or by 0.04 × 10²¹ V/m² where it is small."]}, "run_times": {"this_property": ["Our DFT code, r²SCAN single point with electric field gradients, 2 runs (32 atoms, spin-polarised, 800 eV cutoff): 8.1 min (128 k-points) and 27 min (242 k-points) on 16 vCPUs (Intel Xeon).", "Our DFT code, r²SCAN single point (32 atoms, 484 k-points, spin-polarised): 3.3 min on 16 vCPUs (AMD EPYC).", "Together these used 10 vCPU-hours."]}}